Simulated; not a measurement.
{"material": "amorphous SiO₂/largely crystalline HfO₂ with an oxide layer of 50% Ga and 50% Tc", "family": "dipole layers between amorphous silica and largely crystalline hafnia", "design": {"dopant": "Ga", "codopant": "Tc", "share": 50}, "added_cations_1e14_per_cm2": {"Ga": 3.63, "Tc": 3.63}, "method": "Learned potentials made this structure. NEP89 quenched the two films, and PET-MAD relaxed them, and then, with every mass set to 25 u, melted the middle of the stack at 5000 K, held it at 3200 K for 4.5 ps, cooled it to 1400 K in 9 ps and then to 100 K, and relaxed it. r²SCAN at 500 eV (PAW, Γ point, dipole correction) then relaxed it for up to 12 steps, towards 0.12 eV/Å. Atoms tagged 0 stayed where the potentials put them, and those tagged 2 moved as one body. The undoped stacks' and crystalline oxides' values were calculated beforehand in the DFT code, with the same PAW files. A threshold shift is the vacuum step of a blank, which is the same stack with a layer of HfO₂, less this stack's. In trials with Tc alone, no chain of bonds joined the silica to the hafnia in 8 of 11 cells. The shift of such a cell is that of two separate faces with the oxide between them, and not of a bonded gate stack.", "check_against_measurements": "This method missed its check: for six elements, differences between mean shifts were 0.32 V off, where 0.25 was allowed and predicting no change gives 0.44. That supports a large change's direction, and not its size. The other quantities are unchecked. No measured shift was compared for Ga. No measured shift was compared for Tc.", "limits": "There is no silicon channel, gate metal or fixed charge, and the layer was put at the interface by hand. The potentials have no explicit long-range electrostatics. PET-MAD's energies favour large dipoles more than r²SCAN's do, so it probably exaggerates differences between layers. The slab's free faces can set its gap. The melt's height is fixed by an assumed volume for each oxide, which the added thickness mostly repeats.", "note": "This is one small glass. Its step scatters from glass to glass by 0.6 to 1.2 V, depending on the layer, so only the mean of many is a prediction. A state's shares are as the DFT code divides it among the atoms, and another division would give other shares.", "zero_of_the_shifts": "The blank only adds HfO₂ to HfO₂, which should shift nothing, yet its vacuum step lies 0.26 ± 0.05 V from that of the stack with no layer, for an unknown cause. So the zero of these shifts is unsure by about that much, and those from the blank were mostly more negative than the measured ones. This layer's mean shift is negative from the blank and positive from the stack with no layer, so the calculation doesn't show which way it moves a threshold.", "threshold_shift_of_all_cells_V": {"mean": -0.066, "standard_error": 0.079, "cells": 108, "mean_from_the_stack_with_no_layer": 0.228}, "r2SCAN": {"vacuum_step_hafnia_less_silica_eV": -0.979, "slab_gap_eV": 1.266, "highest_filled_state_shares": {"O": 0.95, "Si": 0.0, "Hf": 0.04, "Ga": 0.0, "Tc": 0.0}, "lowest_empty_state_shares": {"O": 0.48, "Si": 0.0, "Hf": 0.01, "Ga": 0.02, "Tc": 0.48}, "threshold_shift_V": -0.166, "largest_force_left_eV_per_angstrom": 0.09, "dopants": {"Ga": {"effective_coordination_number": 4.48, "oxygen_bond_angstrom": 1.897, "share_of_its_oxygens_on_Si": 0.18, "share_of_its_oxygens_on_Hf": 0.65}, "Tc": {"effective_coordination_number": 3.93, "oxygen_bond_angstrom": 1.716, "share_of_its_oxygens_on_Si": 0.12, "share_of_its_oxygens_on_Hf": 0.31}}, "Si_O_Si_bridges": 45, "oxygens_on_one_Si": 6, "O_O_bonds": 0}, "structure_from_the_learned_potentials": {"cell_angstrom": [10.5, 10.5, 31.0], "elements": "O O O O O O O O O Si O O Si Si O Si Si Si O O O O O O O Si O O O O O Si O O O O O O O O O O Si Si Si O Si O O O Si O O O Si Si O O Si Si Si O Si O Si Si O O Si O Si Si O Hf O O Hf Hf Hf O O Hf Hf O O O O Hf O O O O Hf Hf Hf Hf Hf O O O O Hf Hf O O O Hf O Hf O O O Hf Hf O O Hf O O Hf O Hf O O O Hf Hf O O O O O O Hf O O O O O O O O O O O O O O O O Ga Tc O O Ga O O O O Ga O Tc O O O Ga Tc O O O O Tc", "tags": "0110111011010100010100100010011100100001110011011111110100010000010011112111221212211112112211111122211222221222112122222212122111112212221211111111111111111111111111111111", "positions_angstrom": [[2.528, 2.356, 8.028], [2.786, 7.976, 11.294], [9.621, 0.215, 11.05], [9.384, 2.866, 5.755], [2.877, 2.737, 12.438], [9.131, 6.595, 12.464], [9.377, 9.223, 13.145], [5.701, 1.542, 8.413], [4.075, 2.006, 10.274], [1.659, 7.782, 10.174], [9.777, 0.232, 6.025], [0.71, 6.618, 10.764], [1.121, 2.605, 8.802], [9.563, 0.286, 12.686], [4.651, 5.591, 5.485], [5.046, 5.304, 8.639], [5.757, 1.38, 6.8], [9.857, 9.496, 10.014], [10.267, 6.33, 7.84], [4.609, 3.506, 14.926], [6.161, 8.542, 8.143], [0.676, 4.146, 8.645], [4.706, 9.034, 12.577], [8.3, 8.687, 6.473], [2.06, 7.514, 8.626], [2.782, 2.344, 6.409], [2.838, 0.201, 11.606], [6.246, 7.569, 5.7], [6.214, 5.723, 7.608], [9.087, 8.119, 10.418], [0.935, 9.222, 10.105], [9.597, 6.663, 10.916], [2.756, 3.814, 5.721], [6.211, 10.37, 6.326], [6.658, 2.128, 10.893], [10.495, 1.789, 7.96], [9.468, 9.701, 8.479], [2.093, 6.323, 6.316], [4.251, 1.66, 6.187], [4.444, 9.334, 9.928], [1.397, 2.114, 10.315], [6.406, 7.896, 10.814], [6.706, 8.83, 6.646], [8.045, 3.649, 6.341], [3.659, 9.335, 11.368], [10.393, 4.776, 15.207], [3.29, 5.213, 6.304], [7.049, 8.007, 13.352], [0.408, 0.746, 13.489], [4.712, 6.668, 9.433], [2.759, 1.785, 11.156], [5.549, 4.039, 9.5], [6.867, 10.205, 11.804], [6.532, 7.353, 16.634], [1.117, 7.121, 7.355], [6.857, 1.26, 12.264], [1.428, 1.684, 5.76], [7.371, 4.934, 5.513], [9.78, 4.975, 8.607], [1.364, 0.69, 14.819], [6.162, 5.963, 6.002], [6.855, 2.518, 6.365], [9.676, 9.382, 6.908], [8.59, 4.231, 7.781], [10.389, 1.69, 6.329], [5.45, 8.11, 9.516], [3.717, 4.89, 7.834], [0.492, 8.458, 6.663], [6.252, 8.772, 12.165], [9.105, 5.401, 10.029], [5.524, 2.432, 9.76], [8.656, 7.819, 13.421], [3.522, 9.093, 25.515], [3.428, 4.186, 19.984], [1.664, 5.458, 19.951], [0.227, 8.055, 21.321], [1.774, 2.693, 25.085], [1.774, 7.942, 25.082], [1.816, 6.799, 21.392], [7.025, 6.652, 25.451], [5.61, 1.791, 16.948], [3.523, 5.278, 23.984], [5.274, 7.941, 25.083], [7.977, 9.598, 15.557], [5.182, 0.07, 19.927], [5.694, 7.697, 19.467], [10.496, 5.541, 21.868], [0.027, 0.028, 23.984], [2.905, 1.087, 14.679], [8.726, 8.315, 19.814], [0.021, 3.843, 25.508], [5.272, 9.408, 23.695], [1.744, 1.619, 21.421], [5.149, 1.632, 21.377], [7.033, 9.448, 20.141], [8.687, 1.656, 21.343], [5.394, 6.744, 21.286], [6.969, 8.067, 21.648], [0.024, 6.654, 25.451], [3.525, 1.403, 25.457], [1.774, 4.157, 23.693], [5.089, 6.364, 18.01], [2.244, 8.783, 17.144], [8.776, 9.412, 23.691], [1.776, 1.43, 23.503], [8.777, 6.683, 23.497], [8.774, 2.691, 25.078], [0.024, 9.095, 25.509], [10.441, 4.23, 20.206], [7.021, 3.841, 25.504], [5.27, 1.429, 23.497], [7.025, 1.402, 25.448], [8.809, 6.964, 21.354], [10.409, 9.592, 19.989], [5.274, 6.68, 23.499], [1.799, 0.031, 20.173], [5.272, 2.692, 25.078], [8.773, 4.16, 23.69], [8.779, 1.432, 23.495], [0.023, 5.277, 23.983], [1.776, 6.679, 23.499], [7.024, 0.025, 23.982], [6.749, 9.816, 17.991], [3.524, 3.844, 25.51], [8.764, 5.535, 19.965], [7.023, 5.277, 23.982], [3.524, 0.026, 23.988], [10.41, 0.291, 21.812], [3.702, 4.994, 18.214], [7.086, 5.569, 21.892], [3.557, 0.253, 21.9], [4.635, 2.509, 19.473], [1.776, 9.406, 23.691], [8.775, 7.944, 25.079], [5.593, 5.137, 19.907], [3.523, 6.652, 25.454], [0.024, 1.402, 25.454], [5.271, 4.158, 23.688], [3.604, 5.55, 21.733], [7.024, 9.093, 25.508], [0.005, 2.806, 21.626], [0.293, 3.782, 17.837], [3.44, 7.987, 20.913], [8.663, 0.28, 19.864], [5.685, 1.579, 13.312], [6.161, 4.654, 17.02], [5.242, 9.686, 15.636], [1.207, 7.061, 16.075], [2.798, 2.193, 17.413], [8.716, 3.098, 19.854], [7.285, 4.318, 20.421], [10.182, 6.278, 15.909], [8.35, 1.349, 12.966], [3.458, 2.808, 21.66], [4.367, 1.152, 18.284], [0.292, 0.984, 18.329], [3.756, 7.516, 17.2], [6.99, 0.275, 21.81], [7.359, 3.064, 15.197], [3.998, 2.094, 13.687], [6.825, 2.794, 21.432], [5.933, 3.258, 16.033], [9.049, 7.28, 14.912], [3.427, 10.096, 18.16], [9.464, 6.109, 17.405], [3.471, 9.692, 20.228], [1.065, 2.276, 17.55], [1.706, 2.894, 19.715], [1.342, 9.827, 15.666], [0.946, 8.607, 18.555], [0.675, 1.891, 15.826], [6.614, 9.098, 16.416]]}, "structure_after_r2SCAN": {"cell_angstrom": [10.5, 10.5, 31.0], "elements": "O O O O O O O O O Si O O Si Si O Si Si Si O O O O O O O Si O O O O O Si O O O O O O O O O O Si Si Si O Si O O O Si O O O Si Si O O Si Si Si O Si O Si Si O O Si O Si Si O Hf O O Hf Hf Hf O O Hf Hf O O O O Hf O O O O Hf Hf Hf Hf Hf O O O O Hf Hf O O O Hf O Hf O O O Hf Hf O O Hf O O Hf O Hf O O O Hf Hf O O O O O O Hf O O O O O O O O O O O O O O O O Ga Tc O O Ga O O O O Ga O Tc O O O Ga Tc O O O O Tc", "tags": "0110111011010100010100100010011100100001110011011111110100010000010011112111221212211112112211111122211222221222112122222212122111112212221211111111111111111111111111111111", "positions_angstrom": [[2.528, 2.356, 8.028], [2.762, 7.975, 11.29], [9.579, 0.185, 11.09], [9.384, 2.866, 5.755], [2.831, 2.715, 12.455], [9.137, 6.611, 12.488], [9.275, 9.237, 13.227], [5.701, 1.542, 8.413], [4.047, 2.021, 10.274], [1.639, 7.781, 10.169], [9.777, 0.232, 6.025], [0.694, 6.619, 10.765], [1.121, 2.605, 8.802], [9.474, 0.288, 12.724], [4.651, 5.591, 5.485], [5.046, 5.304, 8.639], [5.757, 1.38, 6.8], [9.832, 9.494, 10.024], [10.267, 6.33, 7.84], [4.484, 3.408, 15.032], [6.161, 8.542, 8.143], [0.676, 4.146, 8.645], [4.673, 9.019, 12.564], [8.3, 8.687, 6.473], [2.06, 7.514, 8.626], [2.782, 2.344, 6.409], [2.82, 0.198, 11.607], [6.246, 7.569, 5.7], [6.214, 5.723, 7.608], [9.069, 8.113, 10.428], [0.91, 9.218, 10.109], [9.584, 6.66, 10.929], [2.756, 3.814, 5.721], [6.211, 10.37, 6.326], [6.61, 2.118, 10.911], [10.495, 1.789, 7.96], [9.468, 9.701, 8.479], [2.093, 6.323, 6.316], [4.251, 1.66, 6.187], [4.418, 9.33, 9.92], [1.38, 2.106, 10.312], [6.391, 7.903, 10.79], [6.706, 8.83, 6.646], [8.045, 3.649, 6.341], [3.631, 9.332, 11.36], [10.179, 4.762, 15.335], [3.29, 5.213, 6.304], [6.98, 7.956, 13.317], [0.298, 0.772, 13.541], [4.697, 6.668, 9.425], [2.737, 1.782, 11.16], [5.541, 4.039, 9.504], [6.821, 10.199, 11.814], [6.101, 7.296, 16.768], [1.117, 7.121, 7.355], [6.775, 1.252, 12.286], [1.428, 1.684, 5.76], [7.371, 4.934, 5.513], [9.78, 4.975, 8.607], [1.188, 0.745, 14.914], [6.162, 5.963, 6.002], [6.855, 2.518, 6.365], [9.676, 9.382, 6.908], [8.59, 4.231, 7.781], [10.389, 1.69, 6.329], [5.43, 8.112, 9.502], [3.717, 4.89, 7.834], [0.492, 8.458, 6.663], [6.212, 8.761, 12.148], [9.102, 5.397, 10.034], [5.5, 2.43, 9.76], [8.581, 7.81, 13.437], [3.039, 9.128, 25.669], [2.961, 4.211, 20.131], [1.192, 5.46, 20.098], [-0.236, 8.07, 21.458], [1.29, 2.728, 25.239], [1.291, 7.977, 25.236], [1.341, 6.806, 21.551], [6.542, 6.688, 25.605], [5.256, 1.741, 17.179], [3.039, 5.313, 24.138], [4.79, 7.976, 25.237], [7.545, 9.5, 15.66], [4.739, 0.097, 20.074], [5.226, 7.715, 19.635], [10.018, 5.563, 22.005], [-0.456, 0.063, 24.138], [2.731, 1.132, 14.766], [8.252, 8.323, 19.978], [-0.462, 3.878, 25.662], [4.789, 9.443, 23.849], [1.269, 1.644, 21.57], [4.695, 1.668, 21.548], [6.575, 9.458, 20.303], [8.22, 1.669, 21.489], [4.916, 6.77, 21.455], [6.491, 8.094, 21.811], [-0.459, 6.689, 25.605], [3.042, 1.438, 25.611], [1.291, 4.192, 23.847], [4.657, 6.375, 18.178], [1.84, 8.82, 17.311], [8.293, 9.447, 23.845], [1.293, 1.466, 23.657], [8.294, 6.718, 23.651], [8.29, 2.726, 25.232], [-0.459, 9.13, 25.663], [9.963, 4.255, 20.331], [6.538, 3.876, 25.658], [4.787, 1.464, 23.651], [6.542, 1.437, 25.602], [8.339, 6.978, 21.512], [9.94, 9.59, 20.136], [4.79, 6.715, 23.653], [1.309, 0.036, 20.349], [4.789, 2.727, 25.232], [8.29, 4.195, 23.844], [8.296, 1.467, 23.649], [-0.46, 5.312, 24.137], [1.293, 6.714, 23.653], [6.541, 0.06, 24.136], [6.356, 9.768, 18.122], [3.04, 3.879, 25.664], [8.293, 5.562, 20.104], [6.54, 5.312, 24.136], [3.04, 0.061, 24.142], [9.925, 0.321, 21.96], [3.252, 5.023, 18.358], [6.618, 5.595, 22.04], [3.096, 0.279, 22.039], [4.208, 2.55, 19.648], [1.293, 9.441, 23.845], [8.292, 7.979, 25.233], [5.11, 5.165, 20.084], [3.04, 6.687, 25.608], [-0.459, 1.437, 25.608], [4.788, 4.193, 23.842], [3.121, 5.582, 21.89], [6.541, 9.128, 25.662], [-0.456, 2.834, 21.741], [-0.133, 3.774, 17.965], [2.95, 8.009, 21.062], [8.209, 0.302, 19.999], [5.582, 1.542, 13.321], [5.767, 4.6, 17.246], [4.821, 9.637, 15.79], [0.944, 7.07, 16.191], [2.461, 2.239, 17.593], [8.228, 3.117, 19.998], [6.814, 4.34, 20.578], [9.938, 6.267, 16.017], [8.263, 1.355, 12.985], [2.979, 2.838, 21.804], [3.967, 1.159, 18.501], [-0.04, 0.98, 18.368], [3.362, 7.574, 17.399], [6.522, 0.306, 21.957], [7.17, 2.93, 15.601], [3.89, 2.032, 13.734], [6.357, 2.831, 21.608], [5.671, 3.183, 16.279], [8.868, 7.264, 14.956], [2.959, 10.144, 18.356], [9.166, 6.125, 17.487], [2.997, 9.721, 20.394], [0.723, 2.313, 17.671], [1.25, 2.881, 19.81], [1.104, 9.891, 15.771], [0.471, 8.642, 18.658], [0.469, 1.942, 15.907], [6.197, 9.043, 16.556]]}, "run_times": ["melt and quench of 2 cells with the learned potential PET-MAD, 64 runs (172 atoms): 3,094 to 6,171 s each on 4 vCPUs (AMD EPYC, Intel Xeon).", "r²SCAN relaxation, 128 runs (172 atoms): 133 to 1,219 s each on 16 vCPUs (AMD EPYC, Intel Xeon).", "HSE06 single point, 4 runs (172 atoms): 680 to 1,584 s each on 16 vCPUs (AMD EPYC, Intel Xeon)."]}